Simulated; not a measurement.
{"material": "amorphous Al₁O₀.₃₃N₀.₇₈ on Si", "family": "amorphous insulators on silicon, germanium and other cubic channels", "design": {"channel": "Si", "host": "Al", "guest": null, "share": 0.3, "nitrogen": 0.7}, "what": "one periodic stack of amorphous Al₁O₀.₃₃N₀.₇₈ and Si(001), with two interfaces", "formula": "Al74N66O28Si88", "method": "A stack is periodic, with two abrupt interfaces on Si(001), and has no native oxide, interlayer, hydrogen or fixed charge. The insulator has just enough extra anions to take the electrons of the faces' cut bonds. The insulator was melted and quenched between the faces by the learned potential PET-MAD, with every mass set to 25 u, under restraints that keep the channel whole, its back bonds free of anions, the anions apart and the film unpolarised. Then r²SCAN relaxed it for up to about eight steps at one k-point, with the channel's inner planes held, and lined up the two sides by the potentials at their atoms. The insulator's edges are medians over 6 cells of the glass alone, which PET-MAD quenched and r²SCAN relaxed. They are from PBE0 with 1/ε∞ of exact exchange, in one snapshot of PET-MAD's zero-point and 300 K vibrations. The channel's edges are HSE06's at r²SCAN's lattice, with the valence edge raised as spin–orbit coupling raises r²SCAN's. The code is our DFT code, but for the channel's lattice and spin–orbit shift and the glass's ε∞, which are VASP's.", "check_against_measurements": {"summary": "This method failed its check, against internal photoemission from one group on 12 channels and photoemission from seven groups on silicon. Between channels, a change in the insulator's conduction edge over the channel's valence edge was 0.68 eV off (root mean square), where 0.5 was allowed and predicting no change gives 0.70. A change of insulator was 0.69 eV off for electrons, against 0.64, and 0.87 for holes, against 0.92. Without silica, both were about twice as far off as predicting no change. Against internal photoemission, the conduction edges of insulators other than silica lay 0.5 eV too low on silicon, on average, and 0.5 eV too high on germanium. Barriers for holes were 0.7 eV too high on average, and Al₂O₃'s and HfO₂'s on silicon 0.9 to 2.3 eV too high. Nine of the alloy channels weren't compared, SiGe among them. The channel's gap, which the barrier for electrons subtracts, is unchecked, as are the density, the permittivity and the bonds.", "properties": {}}, "caveats": ["The potential feels no long-range field, and it sets where the ions near the interface end up, and so the interface's dipole. Melting eight pairs again in r²SCAN moved their mean barriers by up to 0.7 eV, and the standard errors leave that out.", "A stack has a gap if r²SCAN gives it over 0.3 eV at its one k-point. The others are averaged in, and the mean is unsound if they are the majority.", "By our own rule, a cell is partly crystallised if its cations' strongest Bragg peak is over half a perfect crystal's. Glassy ones have 0.15 to 0.4 of it, and some lie between.", "The hybrid's gaps of these glasses can miss those of real films by about 2 eV either way. Silica's is 9.9 eV against a measured 8.9 (Afanas'ev and Stesmans, 2000)."], "why_null": "On silicon, melts by this potential put the conduction edges of Al₂O₃, AlN and ZrO₂ 0.9 to 1.7 eV below those from internal photoemission, so such melts' barriers are left null where the cations are mostly Al or mostly Zr.", "against_photoemission": "This very pair wasn't compared. In the check's AlN on Si, the insulator's conduction edge over the channel's valence edge is 1.70 eV below one group's measured value, and the barrier for holes is 0.53 eV below what follows from that group's gap of the insulator. Nitrogen moves the valence edge, and this design may miss by another amount.", "this_stack": {"electron_barrier_ev": null, "hole_barrier_ev": null, "r2scan_gap_at_one_k_point_ev": 0.739}, "mean_of_all_stacks": {"electron_barrier_ev": null, "hole_barrier_ev": null, "percent_with_a_gap": 60.0}, "partly_crystallised": false, "strongest_bragg_peak_of_the_cations": 0.167, "mean_atom_of_the_channel_faces": {"bonds_to_insulator_anions": 1.875, "bonds_to_insulator_cations": 0.375, "bonds_along_the_face": 0.0, "share_with_under_four_bonds": 0.125}, "largest_force_left_ev_angstrom": 0.086, "quench_ps": 13.8, "structure_from_learned_potential": {"lattice_angstrom": [[10.88, 0.0, 0.0], [0.0, 10.88, 0.0], [0.0, 0.0, 32.527]], "sites_fractional": [["Si", 0.0512, 0.0447, 0.4105], ["Si", 0.2613, 0.23, 0.4254], ["Si", 0.9651, 0.4992, 0.4253], ["Si", 0.2818, 0.753, 0.4166], ["Si", 0.4854, 0.9725, 0.4249], ["Si", 0.7677, 0.2903, 0.4237], ["Si", 0.5, 0.5176, 0.415], ["Si", 0.7089, 0.7266, 0.4127], ["Si", 0.1298, 0.3806, 0.386], ["Si", 0.382, 0.1188, 0.3781], ["Si", 0.1297, 0.8667, 0.3781], ["Si", 0.3755, 0.6236, 0.3693], ["Si", 0.6241, 0.3777, 0.3761], ["Si", 0.8743, 0.1366, 0.3814], ["Si", 0.6184, 0.8824, 0.3747], ["Si", 0.8642, 0.6193, 0.3742], ["Si", 0.0065, 0.2577, 0.3384], ["Si", 0.2519, 0.9991, 0.3357], ["Si", 0.9965, 0.7485, 0.336], ["Si", 0.2422, 0.4943, 0.3352], ["Si", 0.5007, 0.2478, 0.3356], ["Si", 0.7544, 0.0056, 0.3367], ["Si", 0.5018, 0.7545, 0.3323], ["Si", 0.7458, 0.4966, 0.3323], ["Si", 0.125, 0.125, 0.2927], ["Si", 0.375, 0.375, 0.2927], ["Si", 0.125, 0.625, 0.2927], ["Si", 0.375, 0.875, 0.2927], ["Si", 0.625, 0.125, 0.2927], ["Si", 0.875, 0.375, 0.2927], ["Si", 0.625, 0.625, 0.2927], ["Si", 0.875, 0.875, 0.2927], ["Si", 0.0, 0.0, 0.2509], ["Si", 0.25, 0.25, 0.2509], ["Si", 0.0, 0.5, 0.2509], ["Si", 0.25, 0.75, 0.2509], ["Si", 0.5, 0.0, 0.2509], ["Si", 0.75, 0.25, 0.2509], ["Si", 0.5, 0.5, 0.2509], ["Si", 0.75, 0.75, 0.2509], ["Si", 0.125, 0.375, 0.209], ["Si", 0.375, 0.125, 0.209], ["Si", 0.125, 0.875, 0.209], ["Si", 0.375, 0.625, 0.209], ["Si", 0.625, 0.375, 0.209], ["Si", 0.875, 0.125, 0.209], ["Si", 0.625, 0.875, 0.209], ["Si", 0.875, 0.625, 0.209], ["Si", 0.0, 0.25, 0.1672], ["Si", 0.25, 0.0, 0.1672], ["Si", 0.0, 0.75, 0.1672], ["Si", 0.25, 0.5, 0.1672], ["Si", 0.5, 0.25, 0.1672], ["Si", 0.75, 0.0, 0.1672], ["Si", 0.5, 0.75, 0.1672], ["Si", 0.75, 0.5, 0.1672], ["Si", 0.125, 0.125, 0.1254], ["Si", 0.375, 0.375, 0.1254], ["Si", 0.125, 0.625, 0.1254], ["Si", 0.375, 0.875, 0.1254], ["Si", 0.625, 0.125, 0.1254], ["Si", 0.875, 0.375, 0.1254], ["Si", 0.625, 0.625, 0.1254], ["Si", 0.875, 0.875, 0.1254], ["Si", 0.0093, 0.9935, 0.0834], ["Si", 0.2547, 0.2459, 0.0811], ["Si", 0.0023, 0.5001, 0.0811], ["Si", 0.2541, 0.7458, 0.0811], ["Si", 0.4984, 0.0063, 0.0845], ["Si", 0.745, 0.2548, 0.0849], ["Si", 0.5025, 0.5008, 0.0821], ["Si", 0.7496, 0.7482, 0.084], ["Si", 0.1345, 0.3742, 0.0382], ["Si", 0.386, 0.1239, 0.0371], ["Si", 0.1331, 0.8698, 0.0376], ["Si", 0.3854, 0.6256, 0.0369], ["Si", 0.6282, 0.3777, 0.0401], ["Si", 0.878, 0.1288, 0.0491], ["Si", 0.6289, 0.8864, 0.0457], ["Si", 0.8694, 0.625, 0.0403], ["Si", 0.9831, 0.2534, 0.004], ["Si", 0.2875, 0.9724, 0.9956], ["Si", 0.9692, 0.7738, 0.9997], ["Si", 0.2812, 0.4781, 0.9936], ["Si", 0.4953, 0.2715, 0.9941], ["Si", 0.7713, 0.9997, 0.0057], ["Si", 0.506, 0.7782, 0.0006], ["Si", 0.774, 0.4738, 0.9955], ["Al", 0.4923, 0.1485, 0.5748], ["N", 0.025, 0.9709, 0.9025], ["Al", 0.038, 0.3592, 0.7967], ["O", 0.9391, 0.2881, 0.8346], ["Al", 0.6956, 0.6551, 0.9229], ["N", 0.602, 0.6267, 0.433], ["O", 0.2561, 0.9025, 0.5148], ["N", 0.0204, 0.4279, 0.9076], ["Al", 0.597, 0.6334, 0.4892], ["Al", 0.0121, 0.9351, 0.6228], ["N", 0.697, 0.2925, 0.8097], ["O", 0.5602, 0.3973, 0.8782], ["O", 0.5923, 0.0597, 0.7878], ["Al", 0.7624, 0.4147, 0.4962], ["O", 0.4061, 0.8491, 0.804], ["N", 0.8045, 0.9605, 0.7209], ["N", 0.929, 0.2469, 0.5967], ["N", 0.5633, 0.205, 0.5289], ["Al", 0.0154, 0.7521, 0.5623], ["O", 0.5597, 0.9511, 0.9103], ["Al", 0.5664, 0.1838, 0.8224], ["Al", 0.3125, 0.5107, 0.7182], ["Al", 0.2738, 0.6339, 0.9008], ["N", 0.5425, 0.9123, 0.7296], ["Al", 0.0664, 0.5777, 0.9319], ["N", 0.9105, 0.6485, 0.7537], ["Al", 0.1019, 0.6978, 0.4873], ["Al", 0.349, 0.8033, 0.4879], ["N", 0.6543, 0.8956, 0.6326], ["O", 0.3385, 0.6168, 0.5826], ["N", 0.416, 0.3882, 0.7421], ["N", 0.4969, 0.7604, 0.5162], ["Al", 0.6604, 0.4333, 0.8353], ["Al", 0.7957, 0.8654, 0.8435], ["O", 0.5676, 0.6776, 0.8871], ["N", 0.7199, 0.3993, 0.5591], ["O", 0.199, 0.2249, 0.8899], ["O", 0.3457, 0.7822, 0.887], ["N", 0.902, 0.656, 0.5924], ["Al", 0.7623, 0.8552, 0.6781], ["Al", 0.1386, 0.4477, 0.652], ["Al", 0.6246, 0.6609, 0.8369], ["N", 0.8623, 0.033, 0.8289], ["Al", 0.8939, 0.628, 0.8122], ["Al", 0.0186, 0.969, 0.8447], ["Al", 0.6146, 0.7271, 0.6324], ["N", 0.4248, 0.6448, 0.7365], ["N", 0.6917, 0.9683, 0.539], ["N", 0.0033, 0.5293, 0.6739], ["Al", 0.2372, 0.9824, 0.5596], ["N", 0.6456, 0.1557, 0.611], ["Al", 0.0304, 0.7859, 0.7788], ["Al", 0.859, 0.9368, 0.5299], ["N", 0.2804, 0.4953, 0.8626], ["Al", 0.9707, 0.9444, 0.7031], ["Al", 0.3249, 0.755, 0.7647], ["Al", 0.9182, 0.0212, 0.9451], ["Al", 0.863, 0.6962, 0.4831], ["O", 0.7712, 0.7926, 0.4525], ["N", 0.5321, 0.5303, 0.815], ["Al", 0.478, 0.635, 0.5551], ["N", 0.5986, 0.7619, 0.9579], ["N", 0.1443, 0.1314, 0.4361], ["Al", 0.471, 0.9276, 0.627], ["N", 0.2513, 0.6839, 0.4633], ["Al", 0.3444, 0.3563, 0.6338], ["N", 0.1081, 0.0018, 0.6687], ["Al", 0.247, 0.1768, 0.8386], ["N", 0.193, 0.0066, 0.8275], ["N", 0.2903, 0.1214, 0.738], ["Al", 0.1509, 0.6014, 0.8355], ["N", 0.4055, 0.2991, 0.5822], ["O", 0.1766, 0.2717, 0.7978], ["Al", 0.2758, 0.8491, 0.8383], ["N", 0.9903, 0.7038, 0.9546], ["Al", 0.9661, 0.6663, 0.6443], ["N", 0.8796, 0.3601, 0.9853], ["N", 0.539, 0.0285, 0.4715], ["N", 0.8868, 0.904, 0.9871], ["Al", 0.0909, 0.2588, 0.6085], ["Al", 0.8784, 0.0306, 0.7708], ["O", 0.7976, 0.3067, 0.8963], ["O", 0.3823, 0.3699, 0.984], ["Al", 0.9202, 0.3165, 0.9333], ["N", 0.4058, 0.0544, 0.6623], ["N", 0.1159, 0.6782, 0.8862], ["Al", 0.2526, 0.2964, 0.554], ["O", 0.8746, 0.1019, 0.5127], ["N", 0.6832, 0.2578, 0.4673], ["O", 0.2531, 0.427, 0.5184], ["O", 0.8067, 0.1669, 0.7518], ["Al", 0.4253, 0.4218, 0.8452], ["N", 0.3835, 0.8605, 0.4347], ["N", 0.8629, 0.3963, 0.4474], ["N", 0.9902, 0.612, 0.459], ["N", 0.1923, 0.7341, 0.8004], ["Al", 0.7041, 0.8864, 0.9363], ["N", 0.3009, 0.5054, 0.6617], ["Al", 0.0134, 0.521, 0.7298], ["Al", 0.5176, 0.7568, 0.7041], ["Al", 0.1938, 0.9999, 0.7646], ["Al", 0.6485, 0.3662, 0.9225], ["Al", 0.7998, 0.1952, 0.846], ["Al", 0.5101, 0.2003, 0.475], ["N", 0.6741, 0.4527, 0.7334], ["N", 0.7783, 0.5496, 0.8458], ["N", 0.7987, 0.7987, 0.8997], ["N", 0.1531, 0.148, 0.5636], ["N", 0.6806, 0.7015, 0.6872], ["N", 0.1933, 0.2725, 0.6562], ["Al", 0.2331, 0.1273, 0.6793], ["Al", 0.518, 0.518, 0.7608], ["O", 0.1693, 0.5005, 0.7432], ["O", 0.2459, 0.0375, 0.9532], ["N", 0.5641, 0.2409, 0.9486], ["N", 0.7541, 0.5893, 0.5087], ["Al", 0.9835, 0.7873, 0.9034], ["N", 0.004, 0.1745, 0.9543], ["Al", 0.6686, 0.0593, 0.7356], ["N", 0.4985, 0.5036, 0.5169], ["N", 0.9568, 0.8085, 0.5126], ["Al", 0.9168, 0.4378, 0.8613], ["N", 0.669, 0.8029, 0.8131], ["O", 0.1193, 0.8769, 0.5857], ["O", 0.6003, 0.1845, 0.7083], ["Al", 0.4007, 0.9959, 0.717], ["O", 0.9379, 0.3824, 0.7532], ["O", 0.1799, 0.7298, 0.6498], ["Al", 0.5507, 0.3439, 0.7099], ["Al", 0.5566, 0.897, 0.7874], ["N", 0.7456, 0.0454, 0.9521], ["Al", 0.1886, 0.394, 0.9], ["Al", 0.9695, 0.1295, 0.5585], ["Al", 0.3733, 0.4456, 0.4794], ["N", 0.0199, 0.5114, 0.8212], ["N", 0.9498, 0.7958, 0.8293], ["Al", 0.3262, 0.2654, 0.7683], ["N", 0.4033, 0.2479, 0.823], ["N", 0.425, 0.9882, 0.5737], ["Al", 0.7819, 0.3254, 0.7607], ["N", 0.9322, 0.8272, 0.6627], ["N", 0.7116, 0.5058, 0.9476], ["Al", 0.6131, 0.1057, 0.9204], ["N", 0.2738, 0.8761, 0.7285], ["N", 0.23, 0.5216, 0.9449], ["Al", 0.77, 0.573, 0.5663], ["N", 0.1642, 0.4111, 0.5938], ["N", 0.8989, 0.9881, 0.5853], ["O", 0.6171, 0.6332, 0.5882], ["Al", 0.1959, 0.8586, 0.6797], ["N", 0.4485, 0.7636, 0.6489], ["Al", 0.2112, 0.5317, 0.5585], ["Al", 0.7677, 0.5991, 0.7215], ["Al", 0.7265, 0.0008, 0.595], ["Al", 0.4908, 0.8061, 0.9117], ["Al", 0.7684, 0.2741, 0.5935], ["Al", 0.5478, 0.3659, 0.5485], ["Al", 0.5334, 0.9293, 0.5249], ["Al", 0.7008, 0.1174, 0.5054], ["O", 0.1245, 0.6507, 0.5397], ["Al", 0.542, 0.1661, 0.6567], ["O", 0.4899, 0.3225, 0.6601], ["N", 0.0308, 0.9496, 0.7575], ["O", 0.6476, 0.1385, 0.8683], ["N", 0.3653, 0.2794, 0.4619], ["Al", 0.3203, 0.656, 0.6365], ["O", 0.391, 0.8656, 0.9802], ["Al", 0.1327, 0.1014, 0.9234]]}, "structure_after_r2scan": {"lattice_angstrom": [[10.88, 0.0, 0.0], [0.0, 10.88, 0.0], [0.0, 0.0, 32.527]], "sites_fractional": [["Si", 0.0452, 0.0452, 0.4109], ["Si", 0.2614, 0.2261, 0.4275], ["Si", 0.9602, 0.4985, 0.426], ["Si", 0.2773, 0.756, 0.4166], ["Si", 0.4877, 0.97, 0.4262], ["Si", 0.7607, 0.2891, 0.4236], ["Si", 0.4923, 0.5175, 0.417], ["Si", 0.7067, 0.7245, 0.4139], ["Si", 0.1265, 0.3811, 0.3854], ["Si", 0.3834, 0.1167, 0.378], ["Si", 0.1261, 0.8678, 0.3785], ["Si", 0.3716, 0.6237, 0.3703], ["Si", 0.617, 0.3791, 0.3773], ["Si", 0.869, 0.1378, 0.3816], ["Si", 0.6189, 0.8814, 0.3744], ["Si", 0.8623, 0.6201, 0.3739], ["Si", 0.0048, 0.2561, 0.3386], ["Si", 0.2508, 0.9979, 0.3361], ["Si", 0.9961, 0.7481, 0.3357], ["Si", 0.2419, 0.494, 0.335], ["Si", 0.4999, 0.2476, 0.3355], ["Si", 0.7538, 0.005, 0.3363], ["Si", 0.4997, 0.752, 0.333], ["Si", 0.743, 0.4947, 0.3332], ["Si", 0.125, 0.125, 0.2927], ["Si", 0.375, 0.375, 0.2927], ["Si", 0.125, 0.625, 0.2927], ["Si", 0.375, 0.875, 0.2927], ["Si", 0.625, 0.125, 0.2927], ["Si", 0.875, 0.375, 0.2927], ["Si", 0.625, 0.625, 0.2927], ["Si", 0.875, 0.875, 0.2927], ["Si", 0.0, 0.0, 0.2509], ["Si", 0.25, 0.25, 0.2509], ["Si", 0.0, 0.5, 0.2509], ["Si", 0.25, 0.75, 0.2509], ["Si", 0.5, 0.0, 0.2509], ["Si", 0.75, 0.25, 0.2509], ["Si", 0.5, 0.5, 0.2509], ["Si", 0.75, 0.75, 0.2509], ["Si", 0.125, 0.375, 0.209], ["Si", 0.375, 0.125, 0.209], ["Si", 0.125, 0.875, 0.209], ["Si", 0.375, 0.625, 0.209], ["Si", 0.625, 0.375, 0.209], ["Si", 0.875, 0.125, 0.209], ["Si", 0.625, 0.875, 0.209], ["Si", 0.875, 0.625, 0.209], ["Si", 0.0, 0.25, 0.1672], ["Si", 0.25, 0.0, 0.1672], ["Si", 0.0, 0.75, 0.1672], ["Si", 0.25, 0.5, 0.1672], ["Si", 0.5, 0.25, 0.1672], ["Si", 0.75, 0.0, 0.1672], ["Si", 0.5, 0.75, 0.1672], ["Si", 0.75, 0.5, 0.1672], ["Si", 0.125, 0.125, 0.1254], ["Si", 0.375, 0.375, 0.1254], ["Si", 0.125, 0.625, 0.1254], ["Si", 0.375, 0.875, 0.1254], ["Si", 0.625, 0.125, 0.1254], ["Si", 0.875, 0.375, 0.1254], ["Si", 0.625, 0.625, 0.1254], ["Si", 0.875, 0.875, 0.1254], ["Si", 0.0096, 0.9922, 0.0839], ["Si", 0.254, 0.2457, 0.0816], ["Si", 0.0016, 0.4991, 0.0815], ["Si", 0.2534, 0.7457, 0.0812], ["Si", 0.4982, 0.0057, 0.0851], ["Si", 0.7455, 0.2535, 0.0854], ["Si", 0.5022, 0.4996, 0.0825], ["Si", 0.75, 0.7469, 0.0844], ["Si", 0.1319, 0.3718, 0.0385], ["Si", 0.3839, 0.122, 0.0379], ["Si", 0.1301, 0.8687, 0.0375], ["Si", 0.3832, 0.6227, 0.0373], ["Si", 0.6261, 0.3739, 0.0407], ["Si", 0.8764, 0.1245, 0.0496], ["Si", 0.6264, 0.8834, 0.0464], ["Si", 0.8665, 0.6211, 0.0406], ["Si", 0.9803, 0.2501, 0.0052], ["Si", 0.2862, 0.9707, 0.9968], ["Si", 0.967, 0.7689, 0.001], ["Si", 0.2799, 0.4737, 0.9948], ["Si", 0.4929, 0.267, 0.9955], ["Si", 0.7689, 0.9957, 0.0065], ["Si", 0.5033, 0.7751, 0.0018], ["Si", 0.7703, 0.4692, 0.9965], ["Al", 0.4924, 0.144, 0.5763], ["N", 0.0227, 0.965, 0.9042], ["Al", 0.0351, 0.3521, 0.7979], ["O", 0.9351, 0.2814, 0.8352], ["Al", 0.6915, 0.6492, 0.9244], ["N", 0.599, 0.6266, 0.434], ["O", 0.2618, 0.9087, 0.5151], ["N", 0.0182, 0.4221, 0.9085], ["Al", 0.5946, 0.6304, 0.4902], ["Al", 0.0125, 0.9301, 0.6236], ["N", 0.6938, 0.2853, 0.8105], ["O", 0.5563, 0.3893, 0.8794], ["O", 0.59, 0.0518, 0.7893], ["Al", 0.7592, 0.4111, 0.4963], ["O", 0.404, 0.8423, 0.8054], ["N", 0.8033, 0.9538, 0.7218], ["N", 0.9275, 0.2408, 0.5985], ["N", 0.5639, 0.2011, 0.5306], ["Al", 0.014, 0.7488, 0.563], ["O", 0.559, 0.9448, 0.9109], ["Al", 0.5639, 0.1768, 0.8237], ["Al", 0.3122, 0.5034, 0.7191], ["Al", 0.2714, 0.627, 0.9021], ["N", 0.5412, 0.9045, 0.7312], ["Al", 0.0644, 0.5707, 0.9337], ["N", 0.9093, 0.6411, 0.7545], ["Al", 0.0978, 0.696, 0.488], ["Al", 0.3467, 0.8036, 0.4879], ["N", 0.654, 0.8897, 0.6339], ["O", 0.3372, 0.6113, 0.5837], ["N", 0.4144, 0.3809, 0.7435], ["N", 0.4932, 0.7564, 0.5169], ["Al", 0.6581, 0.4249, 0.8371], ["Al", 0.7934, 0.8569, 0.8451], ["O", 0.5656, 0.6712, 0.8879], ["N", 0.7194, 0.3957, 0.5609], ["O", 0.1951, 0.2188, 0.8906], ["O", 0.3439, 0.7752, 0.8883], ["N", 0.8999, 0.6529, 0.5929], ["Al", 0.7619, 0.8486, 0.6791], ["Al", 0.1381, 0.4437, 0.6525], ["Al", 0.6235, 0.6524, 0.8381], ["N", 0.8609, 0.0256, 0.8301], ["Al", 0.8926, 0.6208, 0.8132], ["Al", 0.0163, 0.9619, 0.8466], ["Al", 0.6138, 0.7216, 0.6335], ["N", 0.4236, 0.6374, 0.7376], ["N", 0.6904, 0.9636, 0.5402], ["N", 0.0017, 0.5237, 0.6745], ["Al", 0.2375, 0.9811, 0.5607], ["N", 0.6453, 0.1499, 0.6127], ["Al", 0.029, 0.7793, 0.7801], ["Al", 0.8572, 0.9329, 0.5308], ["N", 0.2775, 0.4893, 0.8634], ["Al", 0.9692, 0.9393, 0.704], ["Al", 0.3232, 0.7476, 0.7661], ["Al", 0.9158, 0.0179, 0.9465], ["Al", 0.8605, 0.6929, 0.4843], ["O", 0.7713, 0.7898, 0.4532], ["N", 0.5302, 0.5221, 0.8164], ["Al", 0.4757, 0.6304, 0.5557], ["N", 0.5957, 0.7562, 0.9589], ["N", 0.1427, 0.1307, 0.4356], ["Al", 0.4712, 0.9218, 0.6284], ["N", 0.2449, 0.6898, 0.4634], ["Al", 0.3452, 0.3499, 0.6352], ["N", 0.1074, 0.996, 0.6699], ["Al", 0.2446, 0.1693, 0.8398], ["N", 0.191, 0.9991, 0.8284], ["N", 0.2884, 0.1146, 0.7391], ["Al", 0.1483, 0.5945, 0.8372], ["N", 0.4046, 0.2946, 0.5836], ["O", 0.1734, 0.2644, 0.7989], ["Al", 0.2733, 0.8416, 0.8398], ["N", 0.9902, 0.6976, 0.9562], ["Al", 0.961, 0.6601, 0.6451], ["N", 0.8772, 0.3563, 0.9863], ["N", 0.5408, 0.0247, 0.4729], ["N", 0.8778, 0.8946, 0.9862], ["Al", 0.09, 0.2546, 0.6094], ["Al", 0.8775, 0.0228, 0.7721], ["O", 0.7953, 0.3025, 0.8968], ["O", 0.3816, 0.3665, 0.9848], ["Al", 0.9172, 0.3118, 0.9345], ["N", 0.4042, 0.0468, 0.664], ["N", 0.1136, 0.6721, 0.8876], ["Al", 0.2518, 0.2938, 0.5549], ["O", 0.8729, 0.0981, 0.5143], ["N", 0.681, 0.2549, 0.4683], ["O", 0.2537, 0.4245, 0.5196], ["O", 0.8065, 0.1593, 0.7534], ["Al", 0.4224, 0.4151, 0.8466], ["N", 0.3835, 0.8601, 0.4343], ["N", 0.8561, 0.3965, 0.4466], ["N", 0.987, 0.6073, 0.4607], ["N", 0.1902, 0.7275, 0.8018], ["Al", 0.7074, 0.8791, 0.9391], ["N", 0.3017, 0.4992, 0.6626], ["Al", 0.0123, 0.5136, 0.7304], ["Al", 0.5166, 0.7498, 0.7054], ["Al", 0.192, 0.9926, 0.7659], ["Al", 0.6445, 0.3594, 0.9241], ["Al", 0.7971, 0.1878, 0.847], ["Al", 0.5094, 0.1958, 0.4766], ["N", 0.6725, 0.4452, 0.7346], ["N", 0.7761, 0.5421, 0.8461], ["N", 0.7975, 0.7903, 0.9008], ["N", 0.1525, 0.1449, 0.5651], ["N", 0.6802, 0.6944, 0.6882], ["N", 0.1934, 0.2677, 0.657], ["Al", 0.2327, 0.1218, 0.6802], ["Al", 0.5166, 0.5104, 0.7622], ["O", 0.1684, 0.4947, 0.7433], ["O", 0.246, 0.0351, 0.9539], ["N", 0.5606, 0.2339, 0.9497], ["N", 0.7513, 0.5859, 0.5097], ["Al", 0.9819, 0.7807, 0.9057], ["N", 0.0019, 0.1703, 0.9555], ["Al", 0.6675, 0.0508, 0.7373], ["N", 0.4985, 0.4991, 0.5183], ["N", 0.9558, 0.8055, 0.5135], ["Al", 0.914, 0.4304, 0.8626], ["N", 0.668, 0.7939, 0.8138], ["O", 0.1192, 0.8734, 0.5862], ["O", 0.5989, 0.1758, 0.71], ["Al", 0.3995, 0.9892, 0.7187], ["O", 0.9373, 0.3748, 0.7539], ["O", 0.1824, 0.725, 0.6512], ["Al", 0.5491, 0.335, 0.7119], ["Al", 0.5549, 0.8892, 0.7889], ["N", 0.7436, 0.0418, 0.9528], ["Al", 0.1864, 0.3883, 0.9014], ["Al", 0.9688, 0.1249, 0.5598], ["Al", 0.3758, 0.4392, 0.4805], ["N", 0.0175, 0.5041, 0.8224], ["N", 0.947, 0.7887, 0.8299], ["Al", 0.3236, 0.2584, 0.7697], ["N", 0.4004, 0.2402, 0.8241], ["N", 0.4258, 0.9835, 0.5756], ["Al", 0.7809, 0.3175, 0.7621], ["N", 0.932, 0.8218, 0.6638], ["N", 0.708, 0.4997, 0.9483], ["Al", 0.61, 0.0982, 0.9216], ["N", 0.2721, 0.8694, 0.73], ["N", 0.2288, 0.5151, 0.9456], ["Al", 0.7675, 0.5687, 0.567], ["N", 0.1613, 0.4074, 0.5945], ["N", 0.8983, 0.9832, 0.5864], ["O", 0.6143, 0.6288, 0.5893], ["Al", 0.1954, 0.853, 0.681], ["N", 0.449, 0.7578, 0.6502], ["Al", 0.2088, 0.5285, 0.5592], ["Al", 0.7657, 0.5925, 0.7233], ["Al", 0.7258, 0.9951, 0.5963], ["Al", 0.4906, 0.8006, 0.9128], ["Al", 0.7671, 0.2691, 0.5947], ["Al", 0.5473, 0.3621, 0.5499], ["Al", 0.5316, 0.9246, 0.5262], ["Al", 0.6994, 0.1128, 0.5061], ["O", 0.1235, 0.6485, 0.5404], ["Al", 0.5413, 0.1579, 0.6582], ["O", 0.4888, 0.3141, 0.6621], ["N", 0.029, 0.9424, 0.7582], ["O", 0.6456, 0.1331, 0.8694], ["N", 0.3629, 0.272, 0.4648], ["Al", 0.3211, 0.65, 0.6376], ["O", 0.3898, 0.8638, 0.9815], ["Al", 0.13, 0.0961, 0.9249]]}, "definitions": "The barrier for holes is the channel's valence edge less the insulator's, and that for electrons is the insulator's conduction edge less the channel's. By our own rule, the glass's valence edge passes over one filled level for every 20 anions, which in oxides usually puts it 0.2 to 0.7 eV under the highest, and with nitrogen can put it further. Its conduction edge passes over up to as many empty levels that are spread over fewer than ten atoms.", "run_times": ["r²SCAN and HSE06 on the channel's crystal in our DFT code (8 atoms): 26 s on 16 vCPUs (Intel Xeon).", "melt, quench and vibrations of the glass with PET-MAD, 6 runs (135 atoms): 2,981 to 3,969 s each on 4 vCPUs (AMD EPYC).", "r²SCAN relaxation of the glass in our DFT code, 6 runs (135 atoms): 101 to 313 s each on 16 vCPUs (AMD EPYC, Intel Xeon).", "levels of the glass in our DFT code, once with HSE06 and twice with dielectric-dependent PBE0, 6 runs (135 atoms): 125 to 267 s each on 16 vCPUs (AMD EPYC).", "melt and quench of the insulator on the channel with PET-MAD, 10 runs (256 atoms): 643 to 3,160 s each on 16 vCPUs (AMD EPYC, Intel Xeon).", "r²SCAN relaxation of the stack in our DFT code, 10 runs (256 atoms): 83 to 354 s each on 16 vCPUs (AMD EPYC, Intel Xeon)."]}